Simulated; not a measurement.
{"formula": "Mg2Pt2Zn", "space_group": "Immm", "property": "relaxed structure and formation energy", "method": {"name": "r²SCAN", "program": "our DFT code", "known_error": "On alloys and other crystals with few anions or none in our tests, it missed measured formation enthalpies by 0.05 eV per atom and volumes by 1.5% on average. Its competing phases and elements may have used one too. Put on one zero, their energies agreed within 0.13 meV per atom in nine of ten, but about one magnetic run in fifty ended in another state."}, "notes": ["A learned potential took the relaxation's first steps, and DFT finished it. No distortion of lower symmetry was looked for, except any that an order of spins or orbitals brings, so the crystal may be unstable against one.", "The values with spin–orbit coupling rest on a further run, with no atom moved. All the others leave it out. In our tests on six compounds, our DFT code and VASP differed by 0.01 eV per atom on average in the coupling's effect on the formation energy.", "The hull is built from a list of measured and predicted phases of these elements, in the same method. Most of those were relaxed by a learned potential and then loosely by DFT, which in a few left the potential's cell as it was.", "In our tests the cohesive energies of 22 transition metals missed by 0.4 eV per atom on average, and a compound carries its elements' errors in proportion.", "The states at the Fermi level are averaged over about 0.1 eV.", "The formation energy is relative to hcp Mg, fcc Pt and hcp Zn.", "Our list of phases has no other structure of this formula, so none was compared."], "values": {"formation_energy_eV_per_atom": -0.775, "energy_above_hull_meV_per_atom": 0, "cohesive_energy_eV_per_atom": 4.03, "band_gap_eV": 0.0, "states_at_fermi_level_per_eV_per_atom": 0.29, "unenhanced_sommerfeld_coefficient_mJ_per_K2_per_mol_of_atoms": 0.68, "density_g_per_cm3": 9.84, "volume_Å3_per_atom": 17.02, "magnetic_order": "none", "formation_energy_with_spin_orbit_eV_per_atom": -0.749, "band_gap_with_spin_orbit_eV": 0.0, "states_at_fermi_level_with_spin_orbit_per_eV_per_atom": 0.28, "dimensions_of_bonding": 3, "is_polar": false, "nearest_neighbours_Å": {"Pt–Zn": 2.51, "Mg–Pt": 2.72}, "neighbours": {"Mg": "6 Pt (2 at 2.72 and 4 at 2.83 Å), 1 Mg at 2.95 Å and 4 Zn (2 at 3.05 and 2 at 3.17 Å)", "Pt": "2 Zn at 2.51 Å, 2 Pt at 2.63 and 2.97 Å and 6 Mg (2 at 2.72 and 4 at 2.83 Å)", "Zn": "4 Pt at 2.51 Å and 8 Mg (4 at 3.05 and 4 at 3.17 Å)"}, "lowest_mixture_of_other_formulas": [{"formula": "MgPtZn", "space_group": "Imma", "share_of_atoms": 0.6, "formation_energy_eV_per_atom": -0.683, "structure_is_by_analogy": true}, {"formula": "MgPt", "space_group": "P4/mmm", "share_of_atoms": 0.4, "formation_energy_eV_per_atom": -0.912, "structure_is_by_analogy": true}], "energy_above_that_mixture_meV_per_atom": 0}, "structure": {"cell": {"a": 4.037, "b": 5.607, "c": 7.518}, "sites": [["Mg", "4i", 0, 0, 0.3036], ["Pt", "4g", 0, 0.2652, 0], ["Zn", "2b", 0, 0.5, 0.5]], "relaxed_in": "r²SCAN", "before_relaxation": {"source": "a calculated one from the Alexandria database", "space_group": "Immm", "cell": {"a": 4.097, "b": 5.648, "c": 7.55}, "sites": [["Mg", "4i", 0, 0, 0.3038], ["Pt", "4g", 0, 0.2658, 0], ["Zn", "2b", 0, 0.5, 0.5]]}}, "notes_on_the_results": {"notes": ["The relaxed crystal is itself among the listed phases, one from Alexandria.", "No lower state came from starting with parallel spins."]}, "run_times": {"relaxation_and_ground_state": ["The learned potential PET-MAD, first guess at the structure, which DFT may not use (5 atoms): 12 s on 4 vCPUs (Intel Xeon).", "Our DFT code, r²SCAN single point, 5 runs (5 atoms): from 8 s (96 k-points, spin-polarised) to 13 s (500 k-points, spin-polarised, light settings) on 4 vCPUs (AMD EPYC), summing to 55 s.", "Our DFT code, r²SCAN relaxation (5 atoms, 576 k-points, 5 steps): 18 s on 4 vCPUs (AMD EPYC).", "Our DFT code, r²SCAN single point with band energies (5 atoms, 576 k-points, bands at 424 k-points): 20 s on 4 vCPUs (AMD EPYC).", "Our DFT code, r²SCAN single point with density of states (5 atoms, 7×7×7 k-mesh, 14×14×14 k-mesh for the density of states): 17 s on 4 vCPUs (AMD EPYC).", "Our DFT code, r²SCAN+SOC single point with density of states (5 atoms, 7×7×7 k-mesh, 14×14×14 k-mesh for the density of states): 22 s on 16 vCPUs (AMD EPYC).", "Together these used 14 vCPU-minutes."]}}